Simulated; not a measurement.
{"formula": "BaAc2H8", "space_group": "Immm", "property": "orbital make-up of the electronic states", "method": {"name": "r²SCAN, with Löwdin's projections of the states", "program": "our DFT code", "known_error": "In our tests on 61 crystals, our DFT code and VASP agreed within 0.05 eV on a centre and 1 point on a share nine times in ten, but another choice of orbitals often changes a share by 10 to 60% of itself, and typically moves a centre by 0.1 eV, or by 0.3 for an early metal's d and 0.7 for a metal's p."}, "notes": ["Our DFT code projects the states on free atoms' orbitals, made orthogonal by Löwdin's method, and our own script averages over energy, so counts and shares are approximate.", "A shell's centre is the mean energy of the middle 80% of its filled states, over all its element's atoms, and its marks are the means around their 10% and 90% points. Its count includes its share of the bonds, so a formally empty shell has one too.", "Energies are from the valence-band top, and states are counted down to −12 eV, or −17 for Ba 5p and Ac 6d. A shell may have gaps between its marks, so its centre is a mean and needn't be a level. Weight in a distant band can pull a mark far out, and the centre too.", "The shares of the highest filled and the lowest empty state are means over any states that are degenerate with them. Those within 0.3 eV can differ, since a flatter band nearby can outweigh that state.", "The rest of the states lies in shells that aren't named, such as most elements' outer s, or in no orbital, as between the atoms. Most metals' empty p shells aren't projected on, so their neighbours' counts and shares take in part of that weight.", "The empty d shell of Ba is projected on for the shares, and not for the counts.", "The d shells of Ba and Ac are wide enough to take in part of the neighbours' states, so their weight in the filled states can be too high.", "The f shell of Ac is empty in the free atom, so its count is mixed in from other states, and its weight in the filled states depends much on the projection.", "r²SCAN puts the empty f levels of Ac too low, so their share of the lowest empty states can be too high.", "These states are calculated without spin–orbit coupling, which would split Ba 5p.", "The remaining notes are on the crystal's structure and ground state.", "The gap in r²SCAN is typically 20 to 30% too narrow, by our tests."], "values": {"filled_shells": {"Ba 5p": {"electrons_per_atom": 6.0, "centre_eV": -11.97, "lower_mark_eV": -12.1, "upper_mark_eV": -10.8}, "Ac 6d": {"electrons_per_atom": 1.9, "centre_eV": -2.35, "lower_mark_eV": -5.1, "upper_mark_eV": -1.2}, "Ac 5f": {"electrons_per_atom": 0.4, "centre_eV": -1.54, "lower_mark_eV": -2.7, "upper_mark_eV": -0.6}, "H 1s": {"electrons_per_atom": 1.2, "centre_eV": -2.07, "lower_mark_eV": -3.5, "upper_mark_eV": -0.9}}, "shares_within_0.3_eV_of_the_valence_band_top_percent": {"H 1s": 71, "Ac 5f": 14, "Ac 6d": 8, "Ba 5d": 5, "the rest": 2}, "shares_within_0.3_eV_of_the_conduction_band_bottom_percent": {"Ac 6d": 43, "Ba 5d": 34, "Ac 5f": 13, "H 1s": 5, "the rest": 4}, "shares_of_the_highest_filled_state_percent": {"H 1s": 77, "Ac 5f": 14, "Ac 6d": 6, "the rest": 2}, "shares_of_the_lowest_empty_state_percent": {"Ac 6d": 38, "Ba 5d": 37, "Ac 5f": 14, "H 1s": 8, "the rest": 4}}, "structure": {"cell": {"a": 4.181, "b": 6.014, "c": 12.553}, "sites": [["Ba", "2a", 0, 0, 0], ["Ac", "4i", 0, 0, 0.3206], ["H", "4h", 0, 0.2055, 0.5], ["H", "4j", 0.5, 0, 0.1764], ["H", "8l", 0, 0.2751, 0.1614]], "relaxed_in": "r²SCAN", "starting_structure": "a calculated one from the Alexandria database"}, "ground_state": {"method": "r²SCAN", "program": "our DFT code", "energy_above_hull_meV_per_atom": 0, "magnetic_order": "none"}, "notes_on_the_results": {"notes": ["The highest energy at which Ba 5p holds most of the states is −11.67 eV, and the next band begins 6.25 eV above that."]}, "run_times": {"this_property": ["Our DFT code, r²SCAN single point with density of states, 2 runs (11 atoms, 7×7×7 k-mesh, 14×14×14 k-mesh for the density of states): 13 to 17 s each on 16 vCPUs (AMD EPYC).", "Of these, the runs added for the analysis of the shells (methods run: r²SCAN) used 4.5 vCPU-minutes.", "Of these, the runs added for the analysis of the band edges (methods run: r²SCAN) used 3.5 vCPU-minutes.", "A calculation may also rest on runs that weren't added for it."]}}